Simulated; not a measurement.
{"formula": "Ti4MnRh5", "space_group": "P4/mmm", "property": "electric field gradients and quadrupole couplings", "method": {"name": "r²SCAN", "program": "dft", "known_error": "In our tests on 74 crystals, none a known magnet or with a U, 83 quadrupole couplings lay typically 10% from the measured ones, but small ones can be far off, and in four salts with nearly degenerate d orbitals Fe's Mössbauer splittings were mostly 1.6 to 3 times too large."}, "notes": ["The gradients are for atoms at rest. Vzz is the tensor's principal value of largest size. A coupling is the size of eQVzz/h, for the isotope's tabulated quadrupole moment Q (Stone, IAEA, INDC(NDS)-0833, 2021). A site's number counts its element's sites in the structure's order.", "The gradients are those of the magnetic state, whose order, uneven filling of the orbitals or slight distortion can give a site a gradient or an asymmetry that the structure's symmetry forbids. Where it makes a site's atoms differ, the largest is given. An NQR line leaves out the hyperfine field of that order, which would split it.", "The remaining notes are on the crystal's structure and ground state.", "r²SCAN can give a metal moments that are too large, or that the real one lacks, and can choose the wrong order."], "caution": "Some of these results are doubtful; see the notes after them.", "structure": {"cell": {"a": 3.129, "c": 14.954}, "sites": [["Ti", "2g", 0, 0, 0.1966], ["Ti", "2g", 0, 0, 0.3999], ["Mn", "1a", 0, 0, 0], ["Rh", "1d", 0.5, 0.5, 0.5], ["Rh", "2h", 0.5, 0.5, 0.1035], ["Rh", "2h", 0.5, 0.5, 0.3001]], "relaxed_in": "r²SCAN", "starting_structure": "a calculated one from the Alexandria database"}, "values": {"sites": {"Ti1": {"Vzz_1e21_V_per_m2": 1.01, "asymmetry": 0.0, "isotope": "49Ti", "quadrupole_coupling_size_MHz": 6.04, "highest_NQR_line_MHz": 1.29}, "Ti2": {"Vzz_1e21_V_per_m2": 0.55, "asymmetry": 0.0, "isotope": "49Ti", "quadrupole_coupling_size_MHz": 3.26, "highest_NQR_line_MHz": 0.699}, "Mn": {"Vzz_1e21_V_per_m2": 0.52, "asymmetry": 0.0, "Vzz_axis": "along c (towards a neighbouring Ti)", "isotope": "55Mn", "quadrupole_coupling_size_MHz": 4.17, "highest_NQR_line_MHz": 1.25}, "Rh1": {"Vzz_1e21_V_per_m2": -2.37, "asymmetry": 0.0}, "Rh2": {"Vzz_1e21_V_per_m2": -3.58, "asymmetry": 0.0}, "Rh3": {"Vzz_1e21_V_per_m2": -3.33, "asymmetry": 0.0}}}, "ground_state": {"method": "r²SCAN", "program": "dft", "energy_above_hull_meV_per_atom": 25, "magnetic_order": "ferromagnetic", "kind_of_order_is_decided_in_this_method": false}, "notes_on_the_results": {"notes": ["By Löwdin's projections, Mn's d orbitals hold 5.47 electrons, and dxy + dx²−y² − (dxz + dyz)/2 − dz² is 0.00, with z along the axis of Vzz. These counts move charge from anions to cations, so they compare only between sites with like neighbours, and to about 0.03 electron. A positive imbalance makes Vzz more positive, but uneven p orbitals, which aren't counted, often outweigh it.", "At Ti1, Ti2, Rh1, Rh2 and Rh3, a coarser mesh of k-points may change the gradient by up to a quarter, or by 0.04 × 10²¹ V/m² where it is small.", "The remaining notes are on the crystal's structure and ground state.", "The magnetic order is undecided, since the lowest states are too close to rank with confidence."]}, "run_times": {"this_property": ["r²SCAN single point with electric field gradients, 2 runs (10 atoms, spin-polarised): 30 s (1,200 k-points) and 57 s (2,704 k-points) on 16 vCPUs (AMD EPYC).", "r²SCAN single point (10 atoms, 576 k-points, spin-polarised): 58 s on 4 vCPUs (AMD EPYC).", "Together these used 27 vCPU-minutes."]}}